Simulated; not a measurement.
{"series": "Responses to fields and strains: ZrO2 with 2 La on cation sites and 2 X on cation sites, in a cell of 32 formula units, stress-free", "what_changes": "the element X", "about": "These values are gathered from the members' own records, and the series may have further members that aren't given here. A pair of members is compared in the methods that have both. The methods disagree on it if two put it in opposite orders, each by more than any stated margin, and it's otherwise too close to tell if one is within that margin. Signs are counted likewise. A percentage is null where the mean size is within the margin. Agreement between methods doesn't show that they're right.", "quantities": [{"quantity": "the polar phase's mean static permittivity", "methods_and_checks": ["DFT, for one domain at 0 K, from structures that the learned potential PET-MAD proposed. Each functional has its own relaxations. Against measurements, the static permittivity of stress-free cells in r²SCAN+rVV10 had errors of −31 to +145% (8 values) in HfO2 and its alloys and −11 to +27% (6 values) in ZrO2 and its alloys."], "members": [{"member": "Nb", "r²SCAN+rVV10": 27.7, "r²SCAN": 28.8, "PBEsol": 29.1, "LDA": 26.9, "HSE06": 27.8}, {"member": "Ta", "r²SCAN+rVV10": 26.9, "r²SCAN": 28.0, "PBEsol": 28.3, "LDA": 26.3, "HSE06": 26.9}, {"member": "V", "note": "No value in r²SCAN+rVV10. It relaxed to a structure nearer to the tetragonal phase."}], "agreement": {"margin": 0.3, "all methods": {"on_each_member's_sign": {"agree": 2, "disagree": 0}, "on_each_pair's_order": {"agree": 1, "disagree": 0}}, "r²SCAN against r²SCAN+rVV10": {"on_each_member's_sign": {"agree": 2, "disagree": 0}, "on_each_pair's_order": {"agree": 1, "disagree": 0}, "mean_difference": 1.1, "mean_absolute_difference_as_percent_of_the_mean_size": 4.0, "mean_absolute_difference_in_changes_between_members_as_percent_of_their_mean_size": 0.0}, "PBEsol against r²SCAN+rVV10": {"on_each_member's_sign": {"agree": 2, "disagree": 0}, "on_each_pair's_order": {"agree": 1, "disagree": 0}, "mean_difference": 1.4, "mean_absolute_difference_as_percent_of_the_mean_size": 5.1, "mean_absolute_difference_in_changes_between_members_as_percent_of_their_mean_size": 0.0}, "LDA against r²SCAN+rVV10": {"on_each_member's_sign": {"agree": 2, "disagree": 0}, "on_each_pair's_order": {"agree": 1, "disagree": 0}, "mean_difference": -0.7, "mean_absolute_difference_as_percent_of_the_mean_size": 2.6, "mean_absolute_difference_in_changes_between_members_as_percent_of_their_mean_size": 25.0}, "HSE06 against r²SCAN+rVV10": {"on_each_member's_sign": {"agree": 2, "disagree": 0}, "on_each_pair's_order": {"agree": 1, "disagree": 0}, "mean_difference": 0.05, "mean_absolute_difference_as_percent_of_the_mean_size": 0.2, "mean_absolute_difference_in_changes_between_members_as_percent_of_their_mean_size": 12.5}}}, {"quantity": "the polar phase's e33, in C/m²", "methods_and_checks": ["DFT, for one domain at 0 K, from structures that the learned potential PET-MAD proposed. Each functional has its own relaxations. Signs are for an axis along the polarisation, as counted from the fluorite structure. This quantity wasn't checked against measurements in HfO2 or ZrO2."], "members": [{"member": "Nb", "r²SCAN+rVV10": -2.01, "r²SCAN": -1.82, "PBEsol": -1.83, "LDA": -2.06, "HSE06": -1.69}, {"member": "Ta", "r²SCAN+rVV10": -1.92, "r²SCAN": -1.72, "PBEsol": -1.76, "LDA": -2.0, "HSE06": -1.59}, {"member": "V", "note": "No value in r²SCAN+rVV10. It relaxed to a structure nearer to the tetragonal phase."}], "agreement": {"margin": 0.015, "all methods": {"on_each_member's_sign": {"agree": 2, "disagree": 0}, "on_each_pair's_order": {"agree": 1, "disagree": 0}}, "r²SCAN against r²SCAN+rVV10": {"on_each_member's_sign": {"agree": 2, "disagree": 0}, "on_each_pair's_order": {"agree": 1, "disagree": 0}, "mean_difference": 0.195, "mean_absolute_difference_as_percent_of_the_mean_size": 9.9, "mean_absolute_difference_in_changes_between_members_as_percent_of_their_mean_size": 11.1}, "PBEsol against r²SCAN+rVV10": {"on_each_member's_sign": {"agree": 2, "disagree": 0}, "on_each_pair's_order": {"agree": 1, "disagree": 0}, "mean_difference": 0.17, "mean_absolute_difference_as_percent_of_the_mean_size": 8.7, "mean_absolute_difference_in_changes_between_members_as_percent_of_their_mean_size": 22.2}, "LDA against r²SCAN+rVV10": {"on_each_member's_sign": {"agree": 2, "disagree": 0}, "on_each_pair's_order": {"agree": 1, "disagree": 0}, "mean_difference": -0.065, "mean_absolute_difference_as_percent_of_the_mean_size": 3.3, "mean_absolute_difference_in_changes_between_members_as_percent_of_their_mean_size": 33.3}, "HSE06 against r²SCAN+rVV10": {"on_each_member's_sign": {"agree": 2, "disagree": 0}, "on_each_pair's_order": {"agree": 1, "disagree": 0}, "mean_difference": 0.325, "mean_absolute_difference_as_percent_of_the_mean_size": 16.5, "mean_absolute_difference_in_changes_between_members_as_percent_of_their_mean_size": 11.1}}}, {"quantity": "the polar phase's d33 with its plane clamped, in pm/V", "methods_and_checks": ["DFT, for one domain at 0 K, from structures that the learned potential PET-MAD proposed. Each functional has its own relaxations. Signs are for an axis along the polarisation, as counted from the fluorite structure. This quantity wasn't checked against measurements in HfO2 or ZrO2."], "members": [{"member": "Nb", "r²SCAN+rVV10": -5.87, "r²SCAN": -5.2, "PBEsol": -5.45, "LDA": -6.01, "HSE06": -4.61}, {"member": "Ta", "r²SCAN+rVV10": -5.57, "r²SCAN": -4.89, "PBEsol": -5.19, "LDA": -5.8, "HSE06": -4.3}, {"member": "V", "note": "No value in r²SCAN+rVV10. It relaxed to a structure nearer to the tetragonal phase."}], "agreement": {"margin": 0.05, "all methods": {"on_each_member's_sign": {"agree": 2, "disagree": 0}, "on_each_pair's_order": {"agree": 1, "disagree": 0}}, "r²SCAN against r²SCAN+rVV10": {"on_each_member's_sign": {"agree": 2, "disagree": 0}, "on_each_pair's_order": {"agree": 1, "disagree": 0}, "mean_difference": 0.675, "mean_absolute_difference_as_percent_of_the_mean_size": 11.8, "mean_absolute_difference_in_changes_between_members_as_percent_of_their_mean_size": 3.3}, "PBEsol against r²SCAN+rVV10": {"on_each_member's_sign": {"agree": 2, "disagree": 0}, "on_each_pair's_order": {"agree": 1, "disagree": 0}, "mean_difference": 0.4, "mean_absolute_difference_as_percent_of_the_mean_size": 7.0, "mean_absolute_difference_in_changes_between_members_as_percent_of_their_mean_size": 13.3}, "LDA against r²SCAN+rVV10": {"on_each_member's_sign": {"agree": 2, "disagree": 0}, "on_each_pair's_order": {"agree": 1, "disagree": 0}, "mean_difference": -0.185, "mean_absolute_difference_as_percent_of_the_mean_size": 3.2, "mean_absolute_difference_in_changes_between_members_as_percent_of_their_mean_size": 30.0}, "HSE06 against r²SCAN+rVV10": {"on_each_member's_sign": {"agree": 2, "disagree": 0}, "on_each_pair's_order": {"agree": 1, "disagree": 0}, "mean_difference": 1.27, "mean_absolute_difference_as_percent_of_the_mean_size": 22.1, "mean_absolute_difference_in_changes_between_members_as_percent_of_their_mean_size": 3.3}}}, {"quantity": "the tetragonal phase's mean static permittivity", "methods_and_checks": ["DFT, for one domain at 0 K, from structures that the learned potential PET-MAD proposed. Each functional has its own relaxations. Against measurements, the static permittivity of stress-free cells in r²SCAN+rVV10 had errors of −31 to +145% (8 values) in HfO2 and its alloys and −11 to +27% (6 values) in ZrO2 and its alloys."], "members": [{"member": "Nb", "r²SCAN+rVV10": 44.9, "r²SCAN": 48.8, "PBEsol": 48.5, "LDA": 41.3, "HSE06": 47.4}, {"member": "Ta", "r²SCAN+rVV10": 47.9, "r²SCAN": 65.9, "PBEsol": 49.8, "LDA": 45.2, "HSE06": 49.6}, {"member": "V", "note": "In r²SCAN and HSE06 the tetragonal cell has distorted with the cell's own period, and only 75 to 79% of the Hf and Zr that could have eight bonds keep them. That can halve its permittivity. The other methods are in a less distorted form.", "r²SCAN+rVV10": 37.8, "r²SCAN": 40.0, "PBEsol": 41.1, "LDA": 35.7, "HSE06": 40.2}], "agreement": {"margin": 0.5, "all methods": {"on_each_member's_sign": {"agree": 3, "disagree": 0}, "on_each_pair's_order": {"agree": 3, "disagree": 0}}, "r²SCAN against r²SCAN+rVV10": {"on_each_member's_sign": {"agree": 3, "disagree": 0}, "on_each_pair's_order": {"agree": 3, "disagree": 0}, "mean_difference": 8.03, "mean_absolute_difference_as_percent_of_the_mean_size": 18.5, "mean_absolute_difference_in_changes_between_members_as_percent_of_their_mean_size": 156.4}, "PBEsol against r²SCAN+rVV10": {"on_each_member's_sign": {"agree": 3, "disagree": 0}, "on_each_pair's_order": {"agree": 3, "disagree": 0}, "mean_difference": 2.93, "mean_absolute_difference_as_percent_of_the_mean_size": 6.7, "mean_absolute_difference_in_changes_between_members_as_percent_of_their_mean_size": 16.8}, "LDA against r²SCAN+rVV10": {"on_each_member's_sign": {"agree": 3, "disagree": 0}, "on_each_pair's_order": {"agree": 3, "disagree": 0}, "mean_difference": -2.8, "mean_absolute_difference_as_percent_of_the_mean_size": 6.4, "mean_absolute_difference_in_changes_between_members_as_percent_of_their_mean_size": 14.9}, "HSE06 against r²SCAN+rVV10": {"on_each_member's_sign": {"agree": 3, "disagree": 0}, "on_each_pair's_order": {"agree": 3, "disagree": 0}, "mean_difference": 2.2, "mean_absolute_difference_as_percent_of_the_mean_size": 5.1, "mean_absolute_difference_in_changes_between_members_as_percent_of_their_mean_size": 7.9}}}, {"quantity": "the monoclinic phase's mean static permittivity", "methods_and_checks": ["DFT, for one domain at 0 K, from structures that the learned potential PET-MAD proposed. Each functional has its own relaxations. Against measurements, the static permittivity of stress-free cells in r²SCAN+rVV10 had errors of −31 to +145% (8 values) in HfO2 and its alloys and −11 to +27% (6 values) in ZrO2 and its alloys."], "members": [{"member": "Nb", "r²SCAN+rVV10": 21.8, "r²SCAN": 22.4, "PBEsol": 22.7, "LDA": 21.2, "HSE06": 21.5}, {"member": "Ta", "r²SCAN+rVV10": 21.3, "r²SCAN": 21.9, "PBEsol": 22.1, "LDA": 20.7, "HSE06": 21.0}, {"member": "V", "r²SCAN+rVV10": 22.4, "r²SCAN": 22.9, "PBEsol": 23.3, "LDA": 22.2, "HSE06": 22.3}], "agreement": {"margin": 0.2, "all methods": {"on_each_member's_sign": {"agree": 3, "disagree": 0}, "on_each_pair's_order": {"agree": 3, "disagree": 0}}, "r²SCAN against r²SCAN+rVV10": {"on_each_member's_sign": {"agree": 3, "disagree": 0}, "on_each_pair's_order": {"agree": 3, "disagree": 0}, "mean_difference": 0.567, "mean_absolute_difference_as_percent_of_the_mean_size": 2.6, "mean_absolute_difference_in_changes_between_members_as_percent_of_their_mean_size": 9.1}, "PBEsol against r²SCAN+rVV10": {"on_each_member's_sign": {"agree": 3, "disagree": 0}, "on_each_pair's_order": {"agree": 3, "disagree": 0}, "mean_difference": 0.867, "mean_absolute_difference_as_percent_of_the_mean_size": 4.0, "mean_absolute_difference_in_changes_between_members_as_percent_of_their_mean_size": 9.1}, "LDA against r²SCAN+rVV10": {"on_each_member's_sign": {"agree": 3, "disagree": 0}, "on_each_pair's_order": {"agree": 3, "disagree": 0}, "mean_difference": -0.467, "mean_absolute_difference_as_percent_of_the_mean_size": 2.1, "mean_absolute_difference_in_changes_between_members_as_percent_of_their_mean_size": 36.4}, "HSE06 against r²SCAN+rVV10": {"on_each_member's_sign": {"agree": 3, "disagree": 0}, "on_each_pair's_order": {"agree": 3, "disagree": 0}, "mean_difference": -0.233, "mean_absolute_difference_as_percent_of_the_mean_size": 1.1, "mean_absolute_difference_in_changes_between_members_as_percent_of_their_mean_size": 18.2}}}]}